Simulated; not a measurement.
{"formula": "TaNbSe3", "space_group": "P2_1/m", "property": "electric field gradients and quadrupole couplings", "method": {"name": "r²SCAN", "program": "dft", "known_error": "In our tests on 74 crystals, 83 quadrupole couplings of various elements lay typically 10% from the measured ones, and within 25% four times in five, though small ones can be far off."}, "notes": ["The gradients are for atoms at rest. Vzz is the tensor's principal value of largest size. A coupling is the size of eQVzz/h, for the isotope's tabulated quadrupole moment Q (Stone, IAEA, INDC(NDS)-0833, 2021). A site's number counts its element's sites in the structure's order.", "Spin–orbit coupling is left out, which can move the gradients at and beside Ta. In our tests it moved some heavy elements' by next to nothing, and Bi's in Bi₂Se₃ by over half."], "caution": "Some of these results are doubtful; see the notes after them.", "structure": {"cell": {"a": 6.621, "b": 3.456, "c": 9.282, "beta": 104.37}, "sites": [["Ta", "2e", 0.1148, 0.25, 0.1347], ["Nb", "2e", 0.3257, 0.25, 0.5028], ["Se", "2e", 0.5225, 0.25, 0.2957], ["Se", "2e", 0.7311, 0.25, 0.0119], ["Se", "2e", 0.9653, 0.25, 0.6609]], "relaxed_in": "r²SCAN", "starting_structure": "a calculated one, made by putting other elements into a structure from the Materials Project or the Crystallography Open Database and relaxing it with the learned potential PET-OMat"}, "values": {"sites": {"Ta": {"Vzz_1e21_V_per_m2": 10.3, "asymmetry": 0.99, "isotope": "181Ta", "quadrupole_coupling_size_MHz": 786, "highest_NQR_line_MHz": 151}, "Nb": {"Vzz_1e21_V_per_m2": 3.22, "asymmetry": 0.44, "Vzz_axis": "at 85° to its shortest bond (to Se)", "isotope": "93Nb", "quadrupole_coupling_size_MHz": 24.9, "highest_NQR_line_MHz": 4.08}, "Se1": {"Vzz_1e21_V_per_m2": 5.24, "asymmetry": 0.46}, "Se2": {"Vzz_1e21_V_per_m2": -4.58, "asymmetry": 0.27}, "Se3": {"Vzz_1e21_V_per_m2": -2.83, "asymmetry": 0.62}}}, "ground_state": {"method": "r²SCAN", "program": "dft", "energy_above_hull_meV_per_atom": 24, "magnetic_order": "none"}, "notes_on_the_results": {"notes": ["By Löwdin's projections, Nb's d orbitals hold 4.23 electrons, and dxy + dx²−y² − (dxz + dyz)/2 − dz² is −0.03, with z along the axis of Vzz. These counts move charge from anions to cations, so they compare only between sites with like neighbours, and to about 0.03 electron. A positive imbalance makes Vzz more positive, but uneven p orbitals, which aren't counted, often outweigh it.", "At Ta, Se1, Se2 and Se3, a coarser mesh of k-points may change the gradient by up to a quarter, or by 0.04 × 10²¹ V/m² where it is small.", "Where the asymmetry is near 1, Vzz's sign and axis say little."]}, "run_times": {"this_property": ["r²SCAN single point with electric field gradients, 2 runs (10 atoms): 22 s (910 k-points) and 52 s (1,950 k-points) on 16 vCPUs (AMD EPYC).", "r²SCAN single point (10 atoms, 440 k-points): 22 s on 16 vCPUs (AMD EPYC).", "Together these used 26 vCPU-minutes."]}}